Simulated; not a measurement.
{"formula": "PrCo(CN)6", "space_group": "P6_3/mmc", "property": "lattice thermal conductivity", "of": {"temperature_K": 300}, "method": {"name": "the phonons' Boltzmann equation with three-phonon, four-phonon and isotope scattering, and wave-like tunnelling between branches, on forces from r²SCAN", "program": "Our DFT code, phono3py 4.13 and FourPhonon 1.3, with our own scripts for the force constants", "known_error": "In our tests near 300 K, some in PBEsol, crystals that were too anharmonic for this method or had imaginary modes came out at 0.3 to 4 times the measured value."}, "notes": ["The crystal is taken as perfectly ordered, and any mixing of its elements on one kind of site, as in a solid solution, would usually lower the conductivity, and greatly if their masses differ widely.", "Wavevectors q are in the reciprocal axes of the conventional cell.", "Our tests of these vibrations against measurement had no crystal with a partly filled 4f shell in the core.", "The remaining notes are on the crystal's structure and ground state.", "Pr is calculated as trivalent, with its 4f electrons held in the core, so their moment and levels are left out. Its PAW file is pslibrary's, regenerated with an added f projector that was set by agreement with VASP.", "The gap in r²SCAN is usually too narrow, but the 4f levels that are left out, above all Pr's and Tb's, can really lie inside a wide gap, and make the real one narrower still.", "r²SCAN puts the magnetic metals Cr, Fe and Co too low in energy beside many of their compounds, so this crystal's energy above the hull may be too high."], "caution": "Some of these results are doubtful; see the notes after them.", "structure": {"cell": {"a": 7.628, "c": 13.257}, "sites": [["Pr", "2c", "1/3", "2/3", 0.25], ["Co", "2a", 0, 0, 0], ["C", "12k", 0.1151, 0.2302, 0.0816], ["N", "12k", 0.1861, 0.3722, 0.1329]], "relaxed_in": "r²SCAN", "starting_structure": "a calculated one from the Materials Project"}, "values": {"conductivity_W_per_m_K": null}, "ground_state": {"method": "r²SCAN", "program": "our DFT code", "energy_above_hull_meV_per_atom": 245, "magnetic_order_without_4f_moments": "none"}, "notes_on_the_results": {"notes": ["The conductivity isn't settled, since the calculation gives its phonons a mean width of 23.3% of their frequencies, counting none as over 100%, which is too wide for the method, whose limit is 8%. That width may be the method's error, since the crystal has stiff bonds, with phonons up to 2253 cm⁻¹, and where such bonds swing, as in a molecular ion, this method can overstate four-phonon scattering. Without four-phonon scattering, whose calculated rates are unsure once they are so high, the mean width would be 3.5%. The fitted force constants give no imaginary phonon.", "The solution itself came to 0.92 W/(m K), as a mean over directions. That and the figures below may be far off, and count as no values. In our tests, crystals that were too anharmonic mostly came out at 0.4 to 0.9 times their measured conductivities, but CuI at 4 times. The force constants were fitted to the forces in 46 randomly displaced supercells, with Born charges found by perturbation theory in our DFT code with r²SCAN.", "By direction, the solution came to 0.76 W/(m K) in the plane of a and b, and 1.25 along c.", "The heat capacity is 1.20 MJ/(m³ K). In displacements as large as classical thermal motion's, the cubic forces are 14% of the harmonic ones. The strongest bonds set that figure, which says little of a loosely held atom. Over all the modes, most of which carry little heat, the phonons' widths are on average 23.3% of their frequencies, and would be 3.5% without four-phonon scattering. Four-phonon collisions make 61% of the scattering of those that carry the heat.", "Half of the heat is carried by phonons below 40 cm⁻¹, and nine tenths below 90, in a spectrum that reaches 2253 and whose widest gap runs from 597 to 2201. Half is carried by free paths of over 7.4 nm, in modes that hold 0.80% of the heat capacity. Half is carried by phonons that are faster than 3.5 km/s, and half by those that live longer than 2.3 ps. These medians follow whichever modes still carry the heat, so more scattering can raise them.", "By frequency, in steps of 20 cm⁻¹ from zero, the shares of the heat are 11, 44, 17, 12, 7, 2 and 2%, with 5% above 140. By branch, counted from the lowest at each wavevector, the first 6 carry 31, 28, 10, 4, 1 and 3%, and the other 78 together 21%.", "These are the 8 modes with the largest shares of the heat on this mesh of 245 wavevectors, each with its number of equivalent wavevectors, its frequency, speed and lifetime, and their joint share: branch 2 at q = (1/7, 0, 1/5), ×12, 27 cm⁻¹, 4.0 km/s, 6.4 ps, 10.2%; branch 1 at q = (1/7, 0, 1/5), ×12, 19 cm⁻¹, 3.5 km/s, 6.9 ps, 8.5%; branch 3 at q = (1/7, 0, 0), ×6, 40 cm⁻¹, 5.3 km/s, 2.7 ps, 4.7%; branch 1 at q = (1/7, 0, 2/5), ×12, 29 cm⁻¹, 4.4 km/s, 3.1 ps, 4.5%; branch 1 at q = (1/7, 1/7, 1/5), ×12, 35 cm⁻¹, 3.5 km/s, 3.4 ps, 3.3%; branch 2 at q = (1/7, 0, 0), ×6, 32 cm⁻¹, 4.0 km/s, 3.3 ps, 3.3%; branch 1 at q = (1/7, 0, 0), ×6, 13 cm⁻¹, 1.7 km/s, 13 ps, 2.5%; branch 1 at q = (0, 0, 1/5), ×2, 23 cm⁻¹, 4.5 km/s, 8.3 ps, 2.4%. The modes nearest Γ also stand for the longer waves that the mesh misses, so their shares, and those of the lowest frequencies, depend on the mesh. The four-phonon rates are sampled at random, so the lifetime and share of a mode that is scattered mostly that way can be far off.", "It would be 123% higher without four-phonon scattering, the same with one isotope of each element, and the same by relaxation times, which treat every collision as resisting the flow. The rise without four-phonon scattering is more than those collisions' share suggests, partly since it rests on modes with little other scattering, which are sampled coarsely. Tunnelling between modes gives 47% of it, or 0.43 W/(m K), which is left out of the shares of the heat above. Our own correction for the longest sound waves, which phono3py's mesh samples poorly, gives 8% of the conductivity. In grains of 100 nm, whose walls scatter every phonon, it is 0.87 W/(m K), or 95% as much. That includes 0.43 W/(m K) of tunnelling, which was calculated again with the walls' scattering added to the modes' widths. Of the heat in those grains, tunnelling aside, half is carried below 40 cm⁻¹ and nine tenths below 99, and the lowest three branches carry 67%. With tunnelling, the conductivity within such a grain is 0.72 W/(m K) along a, 0.72 along b and 1.16 along c. Tunnelling isn't calculated again for the mean values without four-phonon scattering and with one isotope of each element, but is held at 0.43 W/(m K).", "By the fitted force constants, the lowest optical mode at Γ is 41 cm⁻¹, moving the atoms mostly perpendicular to c, with 74% of its kinetic energy on N and 26% on C; and the lowest mode of the waves that double the cell, at M, is 32 cm⁻¹, moving the atoms mostly perpendicular to c, with 38% of its kinetic energy on Pr, 25% on N, 20% on C and 18% on Co. Under 40 cm⁻¹ the fit can be off by tens of cm⁻¹, and can hide a weak instability. A mode can be low because its atoms are heavy, so these shares needn't show which atom is held most loosely.", "At 300 K its phonons are strongly damped. Heat then also shifts their frequencies, which is left out, and can change the value by a third or more. The widths and the four-phonon share may be too high, and the conductivity too low, since the crystal has stiff bonds, with phonons up to 2253 cm⁻¹, and where such bonds swing, as in a molecular ion, this method can overstate four-phonon scattering. The 4f levels of Pr, which scatter phonons and hold heat in a real crystal, are left out.", "A separate calculation of its harmonic spectrum, by frozen waves, found no imaginary mode at its own wavevectors."]}, "run_times": {"this_property": ["Drawing of randomly displaced supercells: 1 s on 4 vCPUs (AMD EPYC).", "Our DFT code, r²SCAN single point, 48 runs: from 7 s (84 atoms, 2 k-points) to 61 s (140 atoms, 2 k-points) on 16 vCPUs, summing to 17 min.", "Our DFT code, r²SCAN single point, 2 runs (84 atoms, 1 k-point): 33 s each on 4 vCPUs (Intel Xeon).", "Our DFT code, r²SCAN DFPT permittivity and Born charges with their ground state (28 atoms, 18 k-points): 87 s on 16 vCPUs (AMD EPYC).", "phono3py and FourPhonon, phonon Boltzmann transport with three-phonon scattering and randomly sampled four-phonon processes, after a fit of force constants to given forces (28 atoms, 245 three-phonon q-points): 4.3 min on 16 vCPUs (Intel Xeon).", "Together these used 6.1 vCPU-hours."]}}